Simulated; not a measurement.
{"formula": "BaAuUTe3", "space_group": "Cmcm", "property": "magnetic ground state among collinear orders", "method": {"name": "r²SCAN+rVV10", "program": "dft", "known_error": "On compounds of Ce, Yb and the actinides in our tests, it told rightly whether a magnet has a net moment or is an antiferromagnet in 29 of 41, and gave moments to 30 of 43 that have no magnetic order. Its competing phases and elements may have used any of our builds. Put on one zero, their energies agreed within 0.13 meV per atom in nine of ten, but about one magnetic run in fifty ended in another state."}, "notes": ["The moments are spins alone, and a site's is that within a sphere whose radius is about 0.4 of its atom's shortest bond.", "The values with spin–orbit coupling rest on a further run, with no atom moved and the spins started along c. All the others leave it out. A small change in an actinide's spin doesn't show that the coupling matters little.", "The polarisation is averaged over about 0.1 eV.", "A partly filled 5f shell has several states in r²SCAN, and a calculation can end in one that is up to 0.1 eV per atom above the lowest, with another gap and another ranking of the magnetic orders. In our tests, r²SCAN's volumes for metals with moments on uranium ran from 4% too small to 7% too large.", "The moments on uranium are the spins alone, without the orbital moment, which opposes the spin and is usually as large or larger. The real moments on uranium, and their order, may be quite different, and in many such metals they vanish.", "r²SCAN+rVV10 can give a metal moments that are too large, or that the real one lacks, and can choose the wrong order."], "caution": "Some of these results are doubtful; see the notes after them.", "values": {"magnetic_order": "ferromagnetic", "kind_of_order_is_decided_in_this_method": false, "net_moment_μB_per_formula_unit": 3.0, "magnetisation_T": 0.18, "site_moments_μB": {"U": 2.77}, "spin_polarisation_at_fermi_level_percent": 100, "whole_band_gap_of_the_insulating_spin_eV": 1.33, "with_spin_orbit": {"sizes_of_spin_moments_μB": {"U": 2.63}, "net_spin_moment_μB_per_formula_unit": 2.89}, "without_it_on_the_same_k_points": {"sizes_of_spin_moments_μB": {"U": 2.77}, "net_spin_moment_μB_per_formula_unit": 3.0}, "list_of_orders": [{"order": "parallel spins", "energy_meV_per_magnetic_atom": 0}, {"order": "spins opposed in none of the U–U pairs at 4.49 Å, none at 5.80 Å and all at 7.85 Å", "energy_meV_per_magnetic_atom": 1.0}, {"order": "spins opposed in none of the U–U pairs at 4.49 Å, half at 5.80 Å and none at 7.85 Å", "energy_meV_per_magnetic_atom": 2.1}, {"order": "spins opposed in none of the U–U pairs at 4.49 Å, half at 5.80 Å and all at 7.85 Å", "energy_meV_per_magnetic_atom": 3.1}, {"order": "spins opposed in all of the U–U pairs at 4.49 Å, none at 5.80 Å and half at 7.85 Å", "energy_meV_per_magnetic_atom": 17.4}]}, "structure": {"cell": {"a": 4.492, "b": 15.046, "c": 11.595}, "sites": [["Ba", "4c", 0, 0.2448, 0.25], ["Au", "4c", 0, 0.5342, 0.25], ["U", "4a", 0, 0, 0], ["Te", "4c", 0, 0.9206, 0.25], ["Te", "8f", 0, 0.3572, 0.5573]], "relaxed_in": "r²SCAN+rVV10", "starting_structure": "a calculated one from the Alexandria database"}, "ground_state": {"method": "r²SCAN+rVV10", "program": "dft", "energy_above_hull_meV_per_atom": 23}, "notes_on_the_results": {"notes": ["By their coarse meshes of k-points, the list's energies can be several meV off.", "The magnetic order is undecided, since the lowest states are too close to rank with confidence. One of them has opposed spins and no net moment, and the values are for another.", "This is the lowest state found from 11 collinear starts. The list's distances and energies, per U, are from rougher runs with fewer k-points, on the structure relaxed from parallel spins. With the full k-points, and relaxed only where that promised a gain, the best other state lies 0.6 meV per U higher. The list leaves out further states, from +5.6 up.", "It is a half-metal, with its gap in the minority spin. DFT can miss strong correlation in the 5f bands of uranium, so the real states at the Fermi level may be quite different.", "The ground state's bands, in r²SCAN+rVV10, touch or overlap only slightly, and that functional can close a real gap."]}}